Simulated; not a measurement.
{"subject": "Diffusion of one Cu adatom on Al(111) under 3% of biaxial compression", "series": ["Adatoms on Al(111) under 3% of biaxial compression, in which the adatom changes", "Cu adatoms on Al(111), under strain, in which the biaxial strain changes"], "substrate": "The cell has Al₆₄ and one adatom, in 10.95 × 10.95 Å at 60°, and is 22.4 Å high. It was cut from the fcc crystal (a = 3.990 Å in r²SCAN+rVV10), with close-packed rows along x, and its lowest 32 atoms are held. The clean slab was relaxed in each semilocal method, also from one random shake, which found nothing lower by over 0.02 eV. No other reconstruction was tried, whatever the real face does.", "method": {"r²SCAN+rVV10": "Plane-wave PAW in the DFT code, with a cutoff of 450 eV (the middle of a smooth one), 3 × 3 k-points centred on Γ, Gaussian smearing of 0.15 eV extrapolated to zero, and a dipole correction. Sites and saddles were run without spin, unless a test of each found a lower magnetic state. Each site and saddle is converged to 0.03 eV/Å on DFT's own forces, and each saddle's DFT curvature along its path is negative or nearly zero, unless a doubt says otherwise. Forces had an SCF tolerance of 1e-6 eV an atom, which is looser than the default. Each energy had the default, and the program's search for lower electronic states.", "PBEsol": "Converged in the same way at its own lattice constant (+0.6%), with a cutoff of 420 eV. Its points began at r²SCAN+rVV10's, and it had no search of its own for other sites or paths.", "RPBE": "Converged in the same way at its own lattice constant (+1.9%), with a cutoff of 420 eV. Its points began at r²SCAN+rVV10's, and it had no search of its own for other sites or paths.", "search": "The learned potential PET-MAD-S v1.6.0 and then PET-OMAD-S v1.0.0, corrected to this case's 31 r²SCAN+rVV10 points, proposed the structures. From 6 unlike places it found 3 sites and traced 3 paths between sites, and 6 exchanges with one surface atom, of which DFT followed the lowest if it came within about 0.6 eV of the hops. Every energy here is DFT's, but which sites a saddle joins, and the stability of each point in other directions, rest on that corrected potential.", "left_out": "The energies have no zero-point or thermal part, and no spin–orbit coupling. The cell is neutral, and the surface has no defects but those named."}, "known_errors": ["No measurement on a strained, capped, alloyed or partly covered metal was compared. Against 87 measured barriers on flat faces, mostly of metals, r²SCAN+rVV10's median error is 26% (0.08 eV), more often too high than too low, which misses our mark of 20%. Between cases that share an adatom or a substrate and differ by over 0.1 eV, it has the right order in 169 of 186 pairs, with a mean error of 47% of the mean difference. The measurements have errors too, and those of different laboratories sometimes differ severalfold. On the 67 that all three have, the median errors are 25% in r²SCAN+rVV10, 26% in PBEsol and 19% in RPBE.", "Against 26 measured adsorption energies of metal atoms, nearly all on metals, r²SCAN+rVV10's median error is 26% (0.53 eV; always guessing the measured median gives 15%), and it binds too strongly in 21. That misses our mark of 10%.", "A harder search from other starts, begun on another potential, was made for 24 random cases of this sort. It changed none of 31 barriers by over 0.03 eV, and 2 more had a value in only one of the searches. Rearranged structures are only met by chance, and it met one over 0.1 eV below the usual search's lowest in 1 of those cases. In one its lowest site was 1.6 eV (20%) higher.", "In 15 random cases on flat metals, two more layers with a finer k-mesh and more vacuum changed barriers by a mean of 0.01 eV (2% of their mean size) and at most 0.03 eV, and adsorption energies by a mean of 0.04 eV (1% or less of their mean size) and at most 0.14 eV. In 1 case the larger cell gave no barrier. In one more the two cells' lowest sites were unlike structures, 2.8 eV apart.", "In 11 random cases on flat metals, a wider cell changed barriers by a mean of 0.01 eV (3% of their mean size) and at most 0.07 eV, and adsorption energies by a mean of 0.04 eV (1% of their mean size) and at most 0.11 eV. In one more the two cells' lowest sites were unlike structures, 1.1 eV apart."], "meanings": "An adsorption energy is from the clean slab and the free atom, and is negative where the atom binds. A barrier for hopping is the highest saddle on the lowest route that was found from the adatom's lowest site to a copy of it, less that site's energy. A structure counts as rearranged, and not as a site, if an atom of the slab has left its place, or if the adatom lies over 2 Å below where it would touch the slab from above (by covalent radii). In an exchange the adatom takes a surface atom's place, and that atom becomes the adatom. Its barrier also counts from the lowest site.", "energies_eV": {"barrier for hopping, in the easiest direction": {"r²SCAN+rVV10": 0.044, "PBEsol": 0.024, "RPBE": 0.043}, "barrier for exchange with a surface atom": {"r²SCAN+rVV10": 0.544, "PBEsol": 0.512, "RPBE": 0.522}, "adsorption energy": {"r²SCAN+rVV10": -2.888, "PBEsol": -2.992, "RPBE": -2.309}}, "agreement_between_methods": ["The barrier for hopping spans 0.020 eV among these 3 methods, or 54% of their mean size.", "The adsorption energy spans 0.683 eV among these 3 methods, or 25% of their mean size.", "Of the easiest hop and exchange, the easiest hop is lower in r²SCAN+rVV10, PBEsol and RPBE.", "They agree on the sign of each energy that more than one of them gives."], "rates_per_second": {"about": "At 25, 100, 250 and 400 °C, for crossing one copy of that saddle from the site that its barrier counts from, by transition-state theory with no tunnelling or recrossing. Every method takes r²SCAN+rVV10's prefactors, which treat the adatom alone, on a held slab, as a quantum harmonic oscillator. The prefactors haven't been checked against measurements, and an error of 0.1 eV in a barrier changes a rate 49-fold at 25 °C and 5.6-fold at 400 °C.", "hopping, in the easiest direction": {"prefactor": "2.3e12, 2.3e12, 2.3e12, 2.3e12 (from vibrations of 3.0, 3.0 and 5.1 THz at the site, and 4.0 and 5.2 THz across the saddle)", "note": "The barrier is under 3 kT from 25 °C in r²SCAN+rVV10, PBEsol and RPBE. The motion is then no longer by separate hops, and the rate is only a scale.", "r²SCAN+rVV10": "4.1e11, 5.8e11, 8.5e11, 1.1e12", "PBEsol": "8.9e11, 1.1e12, 1.3e12, 1.5e12", "RPBE": "4.3e11, 6.0e11, 8.7e11, 1.1e12", "fastest_over_slowest": "2.2, 1.9, 1.6, 1.4"}, "exchange with a surface atom": {"prefactor": "2.3e12, 2.3e12, 2.3e12, 2.3e12 (assumed to be that for hopping in the easiest direction, so these rates may be tenfold off or more)", "r²SCAN+rVV10": "1.4e3, 1.0e5, 1.3e7, 1.9e8", "PBEsol": "5.0e3, 2.8e5, 2.6e7, 3.3e8", "RPBE": "3.4e3, 2.0e5, 2.1e7, 2.8e8", "fastest_over_slowest": "3.5, 2.7, 2, 1.7"}}, "routes_in_r²SCAN+rVV10": {"barrier for hopping, in the easiest direction": "Routes of this height span the whole plane. On the corrected potential one of them has 4 moves, of 0.7, 0.9, 0.9 and 0.7 Å, and advances by (2.7, 0.0) Å.", "barrier for exchange with a surface atom": "On the corrected potential the Al atom that is pushed out ends 2.3 Å from where the adatom was."}, "sites_and_saddles_in_r²SCAN+rVV10": {"lowest site": {"place": "an hcp hollow (above an atom of the second layer)", "nearest_neighbours_A": "3 Al at 2.38", "height_over_the_clean_slab's_outermost_atom_A": 1.74, "most_displaced_atom_of_the_slab": "Al, by 0.06 Å", "adatom's_Bader_charge_e": -1.18, "adatom's_Hirshfeld_moment_muB": 0.0, "change_in_the_work_function_eV": -0.09, "atoms_around_the_adatom_A": "Cu 0.00 0.00 0.00; Al 0.00 -1.64 -1.73; Al 1.42 0.82 -1.74; Al -1.42 0.82 -1.73; Al 0.00 3.17 -1.71; Al 2.75 -1.59 -1.71; Al -2.75 -1.59 -1.71; Al 0.00 0.00 -4.05"}, "saddle of the hop": {"energy_over_the_lowest_site_eV": 0.044, "place": "a bridge", "nearest_neighbours_A": "2 Al at 2.33, 1 Al at 2.59", "height_over_the_clean_slab's_outermost_atom_A": 1.67, "most_displaced_atom_of_the_slab": "Al, by 0.21 Å", "adatom's_Bader_charge_e": -1.15, "adatom's_Hirshfeld_moment_muB": 0.0, "change_in_the_work_function_eV": -0.07, "adatom's_rough_share_of_the_motion_along_the_path": 0.85, "atoms_around_the_adatom_A": "Cu 0.00 0.00 0.00; Al -0.91 -1.21 -1.77; Al 0.59 1.39 -1.77; Al 1.85 -1.07 -1.48; Al -2.12 1.22 -1.48; Al 0.54 -3.50 -1.67; Al 3.30 1.29 -1.67; Al -0.84 0.48 -4.00; Al -0.83 3.68 -1.67; Al -3.61 -1.12 -1.67"}, "saddle of the exchange": {"energy_over_the_lowest_site_eV": 0.544, "nearest_neighbours_A": "1 Al at 2.27, 1 Al at 2.30, 1 Al at 2.47, 1 Al at 2.66", "height_over_the_clean_slab's_outermost_atom_A": 1.52, "most_displaced_atom_of_the_slab": "Al, by 1.79 Å, with its neighbours 1 Cu at 2.27, 1 Al at 2.55 Å", "adatom's_Hirshfeld_moment_muB": 0.0, "change_in_the_work_function_eV": 0.06, "adatom's_rough_share_of_the_motion_along_the_path": 0.39, "atoms_around_the_adatom_A": "Cu 0.00 0.00 0.00; Al 0.72 -2.16 0.03; Al -0.97 1.25 -1.67; Al 1.77 1.04 -1.38; Al -1.99 -1.25 -1.24; Al 3.14 -1.36 -1.42; Al 0.49 3.52 -1.48; Al 0.47 0.29 -3.87; Al -3.65 1.04 -1.47; Al -0.87 -3.74 -1.49"}, "end of the exchange": {"nearest_neighbours_A": "1 Al at 2.44, 1 Al at 2.48, 1 Al at 2.51, 1 Al at 2.52, 1 Al at 2.57, 2 Al at 2.64, 1 Al at 2.72", "height_over_the_clean_slab's_outermost_atom_A": -0.41, "most_displaced_atom_of_the_slab": "Al, by 1.96 Å, with its neighbours 1 Cu at 2.44, 1 Al at 2.66, 1 Al at 2.75 Å", "place": "in the place of the atom that it pushed out", "adatom's_Hirshfeld_moment_muB": 0.0, "change_in_the_work_function_eV": 0.12, "atoms_around_the_adatom_A": "Cu 0.00 0.00 0.00; Al 0.78 -0.84 2.16; Al 0.18 1.44 -2.01; Al -1.20 -0.98 -1.98; Al -1.19 2.19 0.38; Al -2.53 -0.18 0.39; Al 1.52 2.11 0.43; Al 1.54 -0.97 -1.91; Al -1.05 -2.46 0.52; Al 2.90 -0.24 0.50; Al 1.64 -2.66 0.42; Al -2.58 1.41 -1.96; Al 2.93 1.39 -1.92; Al 0.19 -3.36 -1.91"}, "other site 1": {"energy_over_the_lowest_site_eV": 0.0, "place": "an fcc hollow (above no atom of the second layer)", "nearest_neighbours_A": "3 Al at 2.39", "height_over_the_clean_slab's_outermost_atom_A": 1.74, "most_displaced_atom_of_the_slab": "Al, by 0.06 Å", "adatom's_Bader_charge_e": -1.16, "adatom's_Hirshfeld_moment_muB": 0.0, "change_in_the_work_function_eV": -0.11, "atoms_around_the_adatom_A": "Cu 0.00 0.00 0.00; Al -1.42 -0.82 -1.74; Al 1.42 -0.82 -1.74; Al 0.00 1.64 -1.74; Al 0.00 -3.17 -1.72; Al 2.74 1.58 -1.72; Al -2.74 1.58 -1.72"}}, "clean_surface": {"work_function_eV": {"r²SCAN+rVV10": 4.14, "PBEsol": 4.13, "RPBE": 4.01}}, "free_atom": {"moment_muB": {"r²SCAN+rVV10": 1.0, "PBEsol": 1.0, "RPBE": 1.0}}, "run_times": ["r²SCAN+rVV10 relaxation of a bulk metal in the DFT code (1 atoms): 7 s on 8 vCPUs (AMD EPYC).", "r²SCAN+rVV10 relaxation of a clean slab (64 atoms): 68 s on 16 vCPUs (AMD EPYC).", "search for sites and paths on the learned potential PET-MAD-S v1.6.0 (65 atoms): 314 s on 8 vCPUs (AMD EPYC).", "r²SCAN+rVV10 single points that steer the search in the DFT code, 4 runs (65 atoms): 56 to 188 s each on 16 vCPUs (AMD EPYC, AMD EPYC 9755, Intel Xeon).", "search for sites and paths on the learned potential PET-OMAD-S v1.0.0, corrected to the DFT points so far, 5 runs (65 atoms): 173 to 255 s each on 8 vCPUs (AMD EPYC, Intel Xeon).", "r²SCAN+rVV10 points that settle a minimum, and its search for lower states, in the DFT code, 4 runs (65 atoms): 139 to 326 s each on 16 vCPUs (Intel Xeon).", "r²SCAN+rVV10 points that settle a saddle, and its search for lower states, in the DFT code, 4 runs (65 atoms): 144 to 249 s each on 16 vCPUs (AMD EPYC, Intel Xeon).", "r²SCAN+rVV10 single point of a clean slab, with the search for lower states, in the DFT code (64 atoms): 329 s on 16 vCPUs (Intel Xeon).", "r²SCAN+rVV10 states of a free atom in the DFT code (1 atoms): 31 s on 8 vCPUs (AMD EPYC).", "r²SCAN+rVV10 single points for the adatom's vibrations in the DFT code, 2 runs (65 atoms): 125 to 136 s each on 16 vCPUs (AMD EPYC 9755, Intel Xeon).", "PBEsol relaxation of a bulk metal in the DFT code (1 atoms): 5 s on 8 vCPUs (AMD EPYC).", "PBEsol relaxation of a clean slab, 2 runs (64 atoms): 31 to 43 s each on 16 vCPUs (AMD EPYC, Intel Xeon).", "PBEsol single point of a clean slab, with the search for lower states, in the DFT code (64 atoms): 60 s on 16 vCPUs (AMD EPYC).", "PBEsol states of a free atom in the DFT code (1 atoms): 11 s on 8 vCPUs (AMD EPYC).", "PBEsol points that settle a minimum, and its search for lower states, in the DFT code, 3 runs (65 atoms): 62 to 147 s each on 16 vCPUs (AMD EPYC, Intel Xeon).", "PBEsol points that settle a saddle, and its search for lower states, in the DFT code, 2 runs (65 atoms): 95 to 150 s each on 16 vCPUs (Intel Xeon).", "RPBE relaxation of a bulk metal in the DFT code (1 atoms): 6 s on 8 vCPUs (AMD EPYC).", "RPBE relaxation of a clean slab, 2 runs (64 atoms): 24 to 107 s each on 16 vCPUs (Intel Xeon).", "RPBE single point of a clean slab, with the search for lower states, in the DFT code (64 atoms): 262 s on 16 vCPUs (Intel Xeon).", "RPBE states of a free atom in the DFT code (1 atoms): 11 s on 8 vCPUs (AMD EPYC).", "RPBE points that settle a minimum, and its search for lower states, in the DFT code, 3 runs (65 atoms): 52 to 64 s each on 16 vCPUs (AMD EPYC).", "RPBE points that settle a saddle, and its search for lower states, in the DFT code, 2 runs (65 atoms): 92 to 238 s each on 16 vCPUs (Intel Xeon)."]}